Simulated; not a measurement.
{"formula": "Zr6FeP2", "space_group": "P-62m", "property": "orbital make-up of the electronic states", "method": {"name": "r²SCAN, with Löwdin's projections of the states", "program": "our DFT code", "known_error": "In our tests on 61 crystals, our DFT code and VASP agreed within 0.05 eV on a centre and 1 point on a share nine times in ten, but another choice of orbitals often changes a share by 10 to 60% of itself, and typically moves a centre by 0.1 eV, or by 0.3 for an early metal's d and 0.7 for a metal's p."}, "notes": ["Our DFT code projects the states on free atoms' orbitals, made orthogonal by Löwdin's method, and our own script averages over energy, so counts and shares are approximate.", "A shell's centre is the mean energy of the middle 80% of its filled states, over all its element's atoms, and its marks are the means around their 10% and 90% points. Its count includes its share of the bonds, so a formally empty shell has one too.", "Energies are from the Fermi level, and states are counted down to −12 eV, or −17 for Zr 4d and P 3p. A shell may have gaps between its marks, so its centre is a mean and needn't be a level. Weight in a distant band can pull a mark far out, and the centre too.", "Densities of states are of both spins, and are converged to about 5%, except beside narrow peaks and in dips. Those at the Fermi level are averaged over about 0.1 eV, so beside a steep edge they take in its tail.", "The rest of the states lies in shells that aren't named, such as most elements' outer s, or in no orbital, as between the atoms. Most metals' empty p shells aren't projected on, so their neighbours' counts and shares take in part of that weight.", "The remaining notes are on the crystal's structure and ground state.", "r²SCAN puts the magnetic metals Cr, Fe and Co too low in energy beside many of their compounds, so one that has been made can seem unstable, most of all where that element is among its competing phases.", "r²SCAN can give a metal moments that are too large, or that the real one lacks, and can choose the wrong order."], "values": {"filled_shells": {"Zr 4d": {"electrons_per_atom": 3.1, "centre_eV": -1.83, "lower_mark_eV": -4.7, "upper_mark_eV": -0.3}, "Fe 3d": {"electrons_per_atom": 6.8, "centre_eV": -2.31, "lower_mark_eV": -3.2, "upper_mark_eV": -0.8}, "P 3p": {"electrons_per_atom": 3.8, "centre_eV": -3.87, "lower_mark_eV": -5.1, "upper_mark_eV": -1.9}}, "states_at_the_fermi_level_per_eV_per_atom": 0.67, "mean_states_per_eV_per_atom_in_ranges_from_the_fermi_level": {"−1.5 to 0 eV": 0.95, "−0.3 to 0 eV": 0.85, "0 to 0.3 eV": 0.81, "0 to 1.5 eV": 0.65}, "shares_at_the_fermi_level_percent": {"Zr 4d": 74, "Fe 3d": 13, "P 3p": 3, "the rest": 11}, "states_at_the_fermi_level_per_eV_per_atom_of_its_element": {"Zr 4d": 0.74, "Fe 3d": 0.77, "P 3p": 0.076}}, "structure": {"cell": {"a": 7.329, "c": 3.626}, "sites": [["Zr", "3f", 0.4191, 0, 0], ["Zr", "3g", 0.7501, 0, 0.5], ["Fe", "1a", 0, 0, 0], ["P", "2d", "1/3", "2/3", 0.5]], "relaxed_in": "r²SCAN", "starting_structure": "a calculated one from the Alexandria database"}, "ground_state": {"method": "r²SCAN", "program": "our DFT code", "energy_above_hull_meV_per_atom": 88, "magnetic_order": "antiferromagnetic"}, "notes_on_the_results": {"notes": ["Within 1.5 eV of the Fermi level the density of states, per eV and atom and averaged over about 0.1 eV, is highest (1.11) at −0.70 eV. It stays above half of that from −2.18 to +0.47 eV, which reaches beyond those 1.5 eV. Within 1.5 eV of the Fermi level it is lowest (0.46) at +0.80 eV."]}, "run_times": {"this_property": ["Our DFT code, r²SCAN single point with density of states (18 atoms, 150 k-points, 972-point k-mesh for the density of states, spin-polarised): 4.5 min on 16 vCPUs (AMD EPYC)."]}}